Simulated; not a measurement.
{"material": "amorphous Sb₅₀P₁₁Se₃₉", "family": "selector and phase-change alloys", "design": {"base": "Sb", "second": "Se", "second_percent": 39, "third": "P", "third_percent": 11, "fourth": null, "fourth_percent": 0}, "nominal_atomic_percent": {"P": 11.0, "Sb": 50.0, "Se": 39.0}, "method": "One cell of this glass, which learned potentials quenched from the melt and DFT then relaxed. One cell's values scatter about the glass's. The melts were cooled under a load, which was chosen to bring six trial glasses near their measured densities. So fast a quench leaves more disorder than a real glass has, and the composition may really crystallise or unmix. VASP then calculated the cells in r²SCAN+rVV10 at one k-point, without spin. A cell counts as relaxed if no force is over 0.15 eV/Å. A learned potential proposes how the ions follow a strain or a field, and directions in which it slides are pinned. That can leave one cell's modulus a fifth too high. The moduli are Voigt's averages, an upper bound. Neighbours are counted within 0.4 Å of the sum of their covalent radii but not across four-membered rings, and their means are over the atoms. The mean bond length averages each kind of bond's median. The formation energy is from the elements' crystals and molecules, whose runs had their own cutoff and k-meshes, with no correction. The electrons' responses are plain r²SCAN's. The spectrum is of independent electrons on a finer mesh, with the empty bands raised by HSE06's shift. Tauc's line is fitted where α is 100,000 to 400,000 per cm. The index is at 1550 nm, from that spectrum alone. The index leaves out the defects' absorption, below the Tauc gap or under 0.25 eV in r²SCAN. A nearly gapless cell's index can be a fifth from the others'.", "check_against_measurements": {"summary": "Against measurements on chalcogenide films and glasses, this method's mean error, and its root-mean-square error in a change, were: density 3% low and 4% (32 cases, and 1 with no value); Young's modulus 14% low and 20% (32 cases); index 7% high and 11% (18 cases); dielectric constant κ 4% high and 24% (8 cases, and 2 with no value); Tauc gap 22% low and 29% (27 cases). Over amorphous materials of all sorts, they were 1% high and 2% for 50 bond lengths, and 1% high and 13% for 53 coordination numbers. Between like materials the Tauc gap did no better than predicting no change. There were too few cases to judge dielectric constant κ. No formation energy or thermal conductivity was compared.", "properties": {"density": {"bar": "met", "least_change_taken_as_resolved": "10%"}, "Young's modulus": {"bar": "missed, with an error in a change of 20%, against a bar of 13% and 44% for predicting no change", "least_change_taken_as_resolved": "22%"}, "refractive index": {"bar": "missed, with an error in a change of 11%, against a bar of 3.5% and 22% for predicting no change", "least_change_taken_as_resolved": "13%"}, "mean bond length": {"bar": "missed, with an error in a change of 2.7% among films, against a bar of 2% and 22% for predicting no change", "least_change_taken_as_resolved": "4%"}, "mean coordination number": {"bar": "missed, with an error in a change of 13% (15% among films), against a bar of 10% and 69% for predicting no change", "least_change_taken_as_resolved": "17%"}}, "failed": {"Tauc gap, between like materials": "an error in a change of 29%, against a bar of 9% and 24% for predicting no change"}}, "atoms_in_the_cell": {"P": 11, "Sb": 51, "Se": 40}, "density_g_per_cm3": 5.308, "youngs_modulus_gpa": 22.521, "mean_coordination": 2.745, "mean_bond_length_angstrom": 2.673, "formation_energy_ev_per_atom": -0.054, "static_dielectric_constant": 33.42, "refractive_index": 4.497, "tauc_gap_ev": 0.535, "bulk_modulus_gpa": 18.37, "shear_modulus_gpa": 8.691, "electronic_dielectric_constant": 16.822, "hse06_gap_between_levels_at_gamma_ev": 0.841, "failures": [], "structure_from_the_learned_potential": {"cubic_cell_side_angstrom": 14.265, "positions_angstrom": {"P": [[2.852, 2.383, 0.826], [4.255, 2.214, 13.427], [1.358, 9.919, 4.004], [7.139, 8.03, 11.009], [4.187, 8.574, 13.921], [6.115, 2.935, 14.259], [9.048, 7.05, 11.318], [3.689, 8.272, 1.774], [2.771, 11.383, 3.148], [3.671, 1.175, 2.501], [4.472, 9.968, 2.946]], "Sb": [[13.812, 11.934, 6.644], [11.044, 4.918, 0.757], [10.191, 10.784, 6.494], [13.204, 2.35, 0.37], [2.188, 10.77, 6.645], [13.865, 10.517, 10.931], [7.734, 9.892, 9.359], [1.136, 4.505, 1.663], [5.965, 2.339, 7.044], [9.86, 5.632, 4.863], [7.358, 6.092, 6.359], [1.127, 8.627, 1.745], [3.082, 10.804, 12.973], [0.458, 7.103, 5.449], [6.056, 2.259, 2.492], [10.375, 12.659, 11.686], [0.042, 0.54, 6.948], [12.794, 9.34, 8.498], [1.077, 5.011, 8.865], [5.3, 9.597, 5.608], [7.824, 0.361, 13.667], [7.626, 11.332, 5.107], [10.259, 8.982, 13.447], [3.417, 5.076, 3.335], [9.126, 0.558, 5.828], [5.57, 12.649, 9.0], [9.847, 6.028, 9.035], [3.777, 4.794, 12.086], [11.954, 5.922, 12.168], [5.733, 5.541, 14.088], [8.099, 4.97, 12.48], [10.975, 0.104, 9.098], [12.154, 3.556, 4.641], [12.464, 1.395, 12.008], [2.652, 12.33, 9.228], [13.49, 11.366, 3.851], [6.091, 11.353, 1.494], [12.92, 12.989, 13.03], [4.942, 13.962, 12.421], [12.204, 14.072, 1.326], [8.922, 4.106, 2.602], [0.523, 13.517, 2.451], [9.04, 2.096, 10.004], [0.232, 1.542, 4.219], [1.673, 6.15, 13.621], [12.876, 5.791, 2.785], [9.826, 11.962, 2.185], [2.888, 2.029, 9.677], [10.711, 7.908, 3.273], [5.755, 6.591, 9.347], [2.949, 2.489, 4.596]], "Se": [[0.92, 8.309, 7.75], [8.455, 9.841, 3.131], [5.776, 11.519, 11.312], [4.11, 12.763, 0.537], [10.592, 10.335, 10.655], [10.011, 1.757, 13.031], [12.317, 6.838, 9.493], [10.406, 2.086, 3.253], [6.286, 9.356, 14.086], [2.472, 13.703, 11.579], [14.131, 12.833, 9.702], [12.706, 8.117, 13.277], [6.358, 0.332, 5.472], [3.606, 7.032, 10.697], [3.396, 12.569, 4.965], [7.62, 0.228, 1.984], [9.048, 8.435, 7.637], [3.395, 4.098, 8.077], [6.42, 7.523, 4.46], [11.684, 1.426, 6.911], [8.888, 13.224, 7.964], [3.022, 6.711, 5.321], [11.857, 8.93, 5.363], [14.129, 4.8, 6.524], [11.603, 10.324, 1.203], [11.005, 3.796, 10.046], [6.668, 4.258, 10.396], [14.238, 4.736, 12.221], [2.093, 9.799, 10.569], [6.039, 4.165, 5.168], [1.27, 1.239, 13.969], [9.293, 6.926, 0.667], [8.624, 12.096, 13.578], [10.826, 12.71, 4.575], [5.298, 9.373, 8.345], [0.863, 10.635, 0.126], [8.568, 2.8, 7.396], [0.284, 2.585, 9.446], [5.816, 0.797, 9.935], [2.865, 0.343, 7.647]]}}, "structure_relaxed_by_dft": {"cubic_cell_side_angstrom": 14.483, "positions_angstrom": {"P": [[2.783, 2.433, 0.88], [4.158, 2.335, 13.699], [1.445, 9.929, 4.153], [7.308, 8.192, 11.204], [4.135, 8.928, 14.175], [6.009, 3.064, 0.052], [9.177, 7.147, 11.512], [3.814, 8.429, 1.788], [2.801, 11.408, 3.272], [3.643, 1.293, 2.568], [4.574, 10.076, 3.06]], "Sb": [[14.096, 12.001, 6.606], [11.091, 4.968, 0.742], [10.435, 10.924, 6.448], [13.337, 2.264, 0.597], [2.353, 11.077, 6.815], [14.274, 10.77, 10.841], [7.966, 10.13, 9.637], [1.293, 4.597, 1.582], [6.371, 2.456, 7.328], [9.856, 5.685, 4.716], [7.537, 6.189, 6.534], [1.249, 8.618, 1.955], [2.867, 11.102, 13.326], [0.426, 7.199, 5.518], [5.989, 2.43, 2.561], [10.403, 12.924, 11.975], [0.025, 0.442, 6.889], [13.163, 9.554, 8.37], [1.072, 4.977, 8.891], [5.48, 9.702, 5.764], [7.718, 0.49, 13.91], [7.799, 11.449, 5.167], [10.309, 9.076, 13.613], [3.475, 5.012, 3.445], [9.122, 0.456, 5.814], [5.739, 12.889, 9.431], [10.075, 6.173, 9.207], [3.867, 4.923, 12.111], [12.159, 5.938, 12.236], [5.798, 5.636, 14.172], [8.176, 5.037, 12.573], [11.159, 14.406, 9.203], [12.104, 3.697, 4.786], [12.837, 1.505, 12.346], [2.781, 12.688, 9.297], [13.724, 11.282, 3.841], [6.119, 11.508, 1.58], [13.021, 13.178, 13.193], [4.962, 14.216, 12.804], [12.43, 14.098, 1.354], [8.996, 4.057, 2.496], [0.54, 13.552, 2.566], [9.472, 2.138, 10.177], [0.05, 1.529, 4.156], [1.759, 6.236, 13.694], [12.939, 5.784, 2.822], [9.91, 12.233, 2.175], [3.096, 2.14, 9.787], [10.891, 7.925, 3.206], [5.912, 6.864, 9.456], [2.77, 2.472, 4.695]], "Se": [[0.95, 8.369, 7.825], [8.464, 10.094, 3.054], [5.592, 11.76, 11.744], [4.011, 12.843, 0.587], [10.726, 10.477, 11.201], [10.283, 1.726, 12.826], [12.518, 7.03, 9.746], [10.495, 2.086, 3.374], [6.279, 9.561, 14.308], [2.546, 14.048, 11.725], [0.106, 13.163, 9.77], [12.71, 8.059, 13.644], [6.422, 0.443, 5.682], [3.777, 7.253, 10.872], [3.371, 12.773, 5.019], [7.437, 0.3, 2.001], [9.248, 8.681, 7.933], [3.458, 4.267, 8.174], [6.611, 7.632, 4.613], [11.99, 1.21, 7.069], [9.069, 13.364, 8.033], [3.019, 6.893, 5.14], [11.892, 8.817, 5.462], [0.044, 4.761, 6.449], [11.615, 10.651, 1.015], [11.375, 3.866, 9.886], [6.919, 4.502, 10.318], [14.471, 4.771, 12.445], [2.257, 10.13, 10.494], [6.031, 4.304, 5.538], [1.171, 1.239, 14.324], [9.248, 6.832, 0.731], [8.552, 12.47, 13.818], [11.132, 12.738, 4.515], [5.537, 9.71, 8.491], [0.743, 10.604, 0.364], [8.988, 2.757, 7.255], [0.484, 2.538, 9.612], [6.095, 0.728, 10.479], [3.166, 0.436, 7.819]]}}, "run_times": ["melt and quench on a learned NEP in LAMMPS, and an anneal on PET-MAD-S 1.6, 6 runs (98 to 102 atoms): 882 to 1,330 s each on 4 vCPUs (AMD EPYC).", "r²SCAN+rVV10 relaxation in VASP, 6 runs (98 to 102 atoms): 762 to 1,242 s each on 16 vCPUs (AMD EPYC, Intel Xeon).", "r²SCAN response to a field in VASP, 2 runs (98 to 102 atoms): 1,586 to 2,875 s each on 16 vCPUs (AMD EPYC, Intel Xeon).", "r²SCAN+rVV10 force constants in VASP, 2 runs (98 to 102 atoms): 415 to 419 s each on 16 vCPUs (Intel Xeon).", "r²SCAN+rVV10 elastic constants in VASP, 6 runs (98 to 102 atoms): 989 to 2,227 s each on 16 vCPUs (AMD EPYC).", "HSE06 levels in VASP, 4 runs (98 to 102 atoms): 130 to 236 s each on 16 vCPUs (AMD EPYC, Intel Xeon).", "r²SCAN optical spectrum in VASP, 4 runs (98 to 102 atoms): 367 to 1,340 s each on 16 vCPUs (AMD EPYC, Intel Xeon).", "r²SCAN response to a field in VASP, with no result, 2 runs: 7,528 to 8,631 s each on 16 vCPUs (AMD EPYC)."]}